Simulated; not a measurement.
{"formula": "NaMnZr2F11", "space_group": "C2/m", "property": "surface energy and band edges", "of": {"face": "(0 0 1)", "termination": "half a plane of NaF2, with F at 0.75 Å beneath it as cut"}, "method": {"name": "r²SCAN+U (U = 1.7 eV on Mn) on a slab", "program": "dft"}, "notes": ["The cut leaves half of one plane on each side, and a face that ends in a whole plane can have very different values.", "The cut breaks 9.5 Na–F (2.21 to 2.75 Å) and 6.4 Zr–F (2.15 Å) bonds per nm², for the two new faces together.", "With a U, the d or f electrons at a face may have several states, and no other was sought.", "The slab is bare and stoichiometric. A learned potential (PET-OMat) chose its cut and starting positions, from which r²SCAN+U relaxed it.", "The remaining notes are on the crystal's structure and ground state.", "In our tests on five chlorides and bromides, the gap in r²SCAN with a U was up to 1.5 eV too narrow. We have tested no fluoride, whose gap may be several eV too narrow.", "r²SCAN+U can choose the wrong magnetic order, or give one to a crystal that really has none."], "caution": "Some of these results are doubtful; see the notes after them.", "structure": {"cell": {"a": 9.239, "b": 6.816, "c": 7.831, "beta": 116.27}, "sites": [["Na", "2a", 0, 0, 0], ["Mn", "2c", 0, 0, 0.5], ["Zr", "4i", 0.4983, 0, 0.7676], ["F", "2d", 0, 0.5, 0.5], ["F", "4g", 0, 0.3302, 0], ["F", "4i", 0.2544, 0, 0.6506], ["F", "4i", 0.2654, 0, 0.1063], ["F", "8j", 0.0118, 0.209, 0.3057]], "relaxed_in": "r²SCAN+U (U = 1.7 eV on Mn)", "starting_structure": "a measured one from the Crystallography Open Database", "slab": {"atoms": 60, "thickness_A": 14.0, "surface_cell": {"a": 5.74, "b": 11.22, "gamma": 77.9}}}, "values": {"surface_energy_J_per_m2": null, "ionisation_energy_eV": null, "electron_affinity_eV": null}, "ground_state": {"method": "r²SCAN+U", "program": "dft", "energy_above_hull_meV_per_atom": 1, "magnetic_order": "antiferromagnetic", "kind_of_order_is_decided_in_this_method": false}, "notes_on_the_results": {"notes": ["More than 3.5 Å below the face, neighbouring atoms move 1.4 Å against each other as the slab relaxes, so it may no longer be a piece of this crystal. So its figures are unreliable, and none is given as a value.", "The remaining notes are on the crystal's structure and ground state.", "The magnetic order is undecided, since the lowest states are too close to rank with confidence.", "The gap depends on the order: in r²SCAN+U and on the same k-points, another state, with a net moment of 5.0 μB per formula unit, has a gap that is 0.13 eV narrower."], "on_the_method": {"known_error": "None applies, since it gives no value."}}, "run_times": {"this_property": ["The learned potential PET-OMat, first guess at the structure, which DFT may not use (30 atoms): 9 s on 4 vCPUs (Intel Xeon).", "The learned potential PET-OMat, screening and relaxations of candidate slabs, 4 runs: from 79 s (at most 96 atoms, 1 face) to 9.2 min (at most 96 atoms, 9 faces) on 16 vCPUs, summing to 20 min.", "r²SCAN+U relaxation in a fixed cell, 5 runs (spin-polarised, cell with vacuum): from 2.3 min (90 atoms, 4 k-points, 7 steps) to 7.5 min (150 atoms, 4 k-points, 8 steps) on 16 vCPUs (Intel Xeon), summing to 24 min.", "r²SCAN+U single point, 10 runs (spin-polarised): from 10 s (30 atoms, 32 k-points) to 4.5 min (90 atoms, 12 k-points, cell with vacuum) on 16 vCPUs, summing to 15 min.", "r²SCAN+U single point with band energies, 4 runs (spin-polarised): from 11 s (30 atoms, 12 k-points, bands at 1 k-point) to 9.7 min (150 atoms, 4 k-points, bands at 14 k-points, cell with vacuum) on 16 vCPUs (Intel Xeon), summing to 17 min.", "HSE06 single point with band energies (30 atoms, 12 k-points, bands at 7 k-points, spin-polarised): 81 s on 16 vCPUs (Intel Xeon).", "HSE06 single point (90 atoms, 4 k-points, spin-polarised, cell with vacuum): 21 min on 16 vCPUs (Intel Xeon).", "Together these used 26 vCPU-hours.", "These runs were for 3 cuts of its faces together."]}}